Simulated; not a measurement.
{"material": "amorphous Ge₃₈Sb₈Te₅₄", "family": "selector and phase-change alloys", "design": {"base": "Te", "second": "Ge", "second_percent": 38, "third": "Sb", "third_percent": 8, "fourth": null, "fourth_percent": 0}, "nominal_atomic_percent": {"Ge": 38.0, "Sb": 8.0, "Te": 54.0}, "method": "One cell of this glass, which learned potentials quenched from the melt and DFT then relaxed. One cell's values scatter about the glass's. The melts were cooled under a load, which was chosen to bring six trial glasses near their measured densities. So fast a quench leaves more disorder than a real glass has, and the composition may really crystallise or unmix. The cells were relaxed in r²SCAN+rVV10 at one k-point, without spin, first by VASP and then more tightly by our DFT code, which moved this cell's atoms by up to 0.06 Å. The density, the neighbours, the spectrum and HSE06's levels are our DFT code's, of the cells as it left them. The moduli, the formation energy and any dielectric constant are VASP's, of the cells as VASP had left them. A cell counts as relaxed if no force is over 0.15 eV/Å. A learned potential proposes how the ions follow a strain or a field, and directions in which it slides are pinned. That can leave one cell's modulus a fifth too high. The moduli are Voigt's averages, an upper bound. Neighbours are counted within 0.4 Å of the sum of their covalent radii but not across four-membered rings, and their means are over the atoms. The mean bond length averages each kind of bond's median. The formation energy is from the elements' crystals and molecules, whose runs had their own cutoff and k-meshes, with no correction. The electrons' responses are plain r²SCAN's. The spectrum is our DFT code's, of independent electrons on a 2×2×2 mesh, with the empty bands raised by HSE06's shift. Tauc's line is fitted where α is 100,000 to 400,000 per cm. The index is at 1550 nm, from that spectrum alone. The index leaves out the defects' absorption, below the Tauc gap or under 0.25 eV in r²SCAN. A nearly gapless cell's index can be a fifth from the others'. In plain r²SCAN this cell's gap is 0.26 eV at Γ, but 0.09 eV on the spectrum's mesh, so a gap at Γ overstates its band gap.", "check_against_measurements": {"summary": "Against measurements on chalcogenide films and glasses, this method's mean error, and its root-mean-square error in a change, were: density 3% low and 4% (32 cases, and 1 with no value); Young's modulus 14% low and 20% (32 cases); index 7% high and 11% (18 cases); dielectric constant κ 4% high and 24% (8 cases, and 2 with no value); Tauc gap 22% low and 29% (27 cases). Over amorphous materials of all sorts, they were 1% high and 2% for 50 bond lengths, and 1% high and 13% for 53 coordination numbers. Between like materials the Tauc gap did no better than predicting no change. There were too few cases to judge dielectric constant κ. No formation energy or thermal conductivity was compared. The check didn't have our DFT code's relaxation, spectra and levels, so the errors with those are untested.", "properties": {"density": {"bar": "met", "least_change_taken_as_resolved": "10%"}, "Young's modulus": {"bar": "missed, with an error in a change of 20%, against a bar of 13% and 44% for predicting no change", "least_change_taken_as_resolved": "22%"}, "refractive index": {"bar": "missed, with an error in a change of 11%, against a bar of 3.5% and 22% for predicting no change", "least_change_taken_as_resolved": "13%"}, "mean bond length": {"bar": "missed, with an error in a change of 2.7% among films, against a bar of 2% and 22% for predicting no change", "least_change_taken_as_resolved": "4%"}, "mean coordination number": {"bar": "missed, with an error in a change of 13% (15% among films), against a bar of 10% and 69% for predicting no change", "least_change_taken_as_resolved": "17%"}}, "failed": {"Tauc gap, between like materials": "an error in a change of 29%, against a bar of 9% and 24% for predicting no change"}}, "atoms_in_the_cell": {"Ge": 38, "Sb": 8, "Te": 54}, "density_g_per_cm3": 5.553, "youngs_modulus_gpa": null, "mean_coordination": 2.94, "mean_bond_length_angstrom": 2.745, "formation_energy_ev_per_atom": 0.061, "refractive_index": 4.709, "tauc_gap_ev": 0.398, "bulk_modulus_gpa": null, "shear_modulus_gpa": null, "hse06_gap_between_levels_at_gamma_ev": 0.41, "failures": ["It gave no response to a field. As VASP had left it, its gap in r²SCAN is under 0.25 eV, which is too narrow for a finite field."], "structure_from_the_learned_potential": {"cubic_cell_side_angstrom": 14.598, "positions_angstrom": {"Ge": [[10.698, 13.944, 10.44], [6.622, 7.494, 4.281], [7.954, 5.507, 13.137], [13.657, 11.178, 11.128], [4.253, 5.803, 5.613], [7.636, 7.366, 0.252], [11.266, 3.084, 5.951], [10.427, 11.076, 12.629], [1.981, 13.24, 11.744], [8.854, 3.652, 0.0], [7.857, 9.678, 4.327], [5.334, 0.085, 8.747], [14.04, 13.101, 3.443], [8.018, 11.426, 9.807], [14.471, 9.319, 4.018], [10.087, 0.017, 4.297], [9.792, 8.418, 1.023], [1.572, 14.523, 13.88], [1.83, 8.516, 6.466], [9.918, 11.635, 6.584], [4.33, 13.747, 10.95], [6.043, 12.769, 5.581], [3.591, 1.343, 5.812], [14.263, 6.932, 1.387], [9.054, 0.122, 0.198], [5.311, 0.134, 13.009], [1.544, 3.738, 3.814], [10.708, 7.866, 10.769], [12.927, 5.943, 7.477], [12.387, 8.303, 8.326], [12.14, 2.616, 1.023], [0.239, 4.601, 5.919], [14.279, 0.69, 4.996], [3.303, 10.045, 9.735], [12.827, 0.443, 11.499], [4.11, 5.933, 1.903], [11.653, 6.841, 0.268], [2.063, 3.582, 13.307]], "Sb": [[4.521, 13.655, 2.271], [13.817, 11.678, 7.284], [12.366, 1.812, 8.096], [3.643, 7.339, 13.496], [5.009, 3.695, 10.609], [14.297, 10.718, 0.243], [0.756, 4.389, 9.959], [6.789, 7.734, 9.597]], "Te": [[9.913, 8.14, 3.613], [11.882, 13.978, 6.132], [5.907, 0.575, 4.348], [7.763, 13.699, 7.798], [12.56, 10.926, 2.732], [12.51, 8.958, 12.468], [10.583, 5.52, 6.393], [4.884, 4.826, 13.593], [6.72, 5.857, 6.402], [11.271, 0.136, 1.942], [0.666, 2.211, 7.239], [4.051, 7.533, 10.621], [9.458, 10.927, 0.546], [8.368, 9.072, 11.659], [10.472, 4.818, 1.793], [1.186, 11.918, 5.181], [11.053, 11.521, 9.312], [3.581, 13.524, 7.158], [1.52, 8.994, 1.68], [10.658, 5.811, 12.601], [10.504, 2.067, 13.291], [6.863, 1.91, 11.862], [5.545, 2.576, 7.914], [4.212, 9.489, 7.267], [8.598, 13.179, 11.872], [9.002, 2.235, 5.075], [9.412, 1.141, 8.972], [1.334, 12.79, 1.314], [8.617, 12.467, 4.017], [7.792, 5.213, 10.388], [0.185, 13.86, 9.936], [5.377, 11.352, 11.005], [13.392, 6.788, 3.847], [8.248, 9.52, 6.962], [6.296, 12.979, 0.131], [5.651, 9.017, 14.596], [12.108, 9.786, 5.993], [1.899, 1.135, 3.393], [1.182, 4.707, 1.378], [13.033, 2.906, 3.996], [2.311, 5.855, 7.39], [3.648, 1.383, 0.016], [12.45, 4.377, 9.625], [6.909, 5.766, 2.261], [3.898, 7.863, 4.005], [7.43, 2.004, 1.346], [12.569, 12.879, 13.176], [0.289, 9.332, 8.743], [2.512, 2.171, 10.872], [4.874, 11.238, 3.663], [0.624, 5.839, 12.322], [1.566, 10.729, 12.434], [4.243, 3.889, 3.807], [14.416, 1.778, 13.741]]}}, "structure_relaxed_by_dft": {"cubic_cell_side_angstrom": 14.701, "positions_angstrom": {"Ge": [[10.778, 13.969, 10.385], [6.958, 7.519, 4.294], [8.308, 5.641, 13.279], [13.66, 11.279, 11.265], [4.387, 5.936, 5.547], [7.61, 7.483, 0.19], [11.335, 3.036, 6.0], [10.421, 11.225, 12.898], [1.92, 13.418, 11.825], [8.915, 3.695, 0.039], [7.796, 9.944, 4.419], [5.227, 0.107, 8.882], [14.14, 13.023, 3.433], [8.079, 11.521, 9.896], [14.602, 9.237, 4.05], [10.205, 14.644, 4.336], [9.735, 8.541, 1.007], [1.517, 14.634, 13.999], [2.087, 8.738, 6.412], [10.204, 11.378, 6.518], [4.305, 13.856, 11.101], [5.812, 12.727, 5.744], [3.646, 1.395, 5.822], [14.401, 6.949, 1.218], [9.045, 0.2, 0.208], [5.282, 0.204, 13.129], [1.624, 3.664, 3.736], [10.853, 8.022, 10.905], [13.174, 5.861, 7.455], [12.786, 8.133, 8.507], [12.211, 2.562, 0.976], [0.149, 4.697, 5.649], [14.44, 0.626, 5.092], [3.432, 10.304, 9.726], [12.837, 0.448, 11.652], [4.218, 6.108, 1.896], [11.682, 6.953, 0.466], [2.033, 3.662, 13.466]], "Sb": [[4.614, 13.925, 2.279], [14.04, 11.55, 7.397], [12.503, 1.684, 8.047], [3.494, 7.426, 13.458], [4.927, 3.795, 10.742], [14.507, 10.76, 0.251], [0.97, 4.677, 10.058], [6.941, 7.793, 9.839]], "Te": [[9.787, 8.244, 3.624], [11.939, 13.96, 6.216], [5.954, 0.493, 4.543], [7.63, 13.804, 7.98], [12.718, 10.822, 2.784], [12.723, 9.041, 12.549], [10.757, 5.514, 6.487], [4.731, 4.912, 13.699], [6.838, 5.77, 6.42], [11.357, 0.041, 1.95], [0.553, 2.302, 7.174], [4.143, 7.737, 10.636], [9.444, 11.088, 0.689], [8.427, 9.18, 11.857], [10.506, 4.823, 1.823], [1.22, 11.883, 5.275], [10.948, 11.529, 9.207], [3.47, 13.713, 7.241], [1.579, 9.04, 1.687], [10.916, 5.943, 12.769], [10.499, 2.12, 13.372], [6.79, 1.925, 11.858], [5.48, 2.58, 8.068], [4.476, 9.654, 7.338], [8.719, 13.259, 11.962], [9.11, 2.194, 5.046], [9.402, 1.069, 8.957], [1.461, 12.832, 1.285], [8.479, 12.68, 4.072], [7.87, 5.234, 10.676], [0.14, 14.134, 10.073], [5.404, 11.503, 11.135], [13.389, 6.787, 3.682], [8.35, 9.51, 6.985], [6.325, 13.122, 0.088], [5.532, 9.008, 0.061], [12.415, 9.513, 6.174], [1.946, 1.048, 3.447], [0.99, 4.592, 1.387], [13.101, 2.828, 4.058], [2.371, 5.998, 7.189], [3.567, 1.483, 14.669], [12.852, 4.28, 9.627], [6.945, 5.808, 2.191], [4.076, 7.999, 3.998], [7.408, 2.07, 1.326], [12.656, 12.959, 13.318], [0.55, 9.241, 8.79], [2.41, 2.307, 10.953], [4.498, 11.526, 3.658], [0.574, 5.947, 12.472], [1.472, 10.854, 12.415], [4.256, 3.977, 3.795], [14.415, 1.729, 13.734]]}}, "structure_as_vasp_had_left_it": {"cubic_cell_side_angstrom": 14.718, "positions_angstrom": {"Ge": [[10.79, 14.005, 10.421], [6.912, 7.539, 4.304], [8.316, 5.656, 13.285], [13.678, 11.305, 11.274], [4.365, 5.929, 5.549], [7.616, 7.489, 0.198], [11.331, 3.047, 6.016], [10.434, 11.226, 12.912], [1.937, 13.428, 11.836], [8.923, 3.7, 0.016], [7.83, 9.932, 4.441], [5.241, 0.111, 8.892], [14.167, 13.049, 3.404], [8.093, 11.532, 9.91], [14.64, 9.263, 4.058], [10.194, 14.676, 4.35], [9.748, 8.543, 1.011], [1.54, 14.637, 14.017], [2.085, 8.754, 6.419], [10.215, 11.401, 6.547], [4.325, 13.863, 11.109], [5.871, 12.768, 5.741], [3.641, 1.397, 5.834], [14.424, 6.961, 1.241], [9.043, 0.208, 0.197], [5.302, 0.197, 13.14], [1.616, 3.658, 3.744], [10.876, 8.036, 10.902], [13.191, 5.87, 7.462], [12.801, 8.153, 8.507], [12.219, 2.572, 0.993], [0.135, 4.702, 5.65], [14.437, 0.629, 5.089], [3.434, 10.31, 9.727], [12.87, 0.457, 11.686], [4.211, 6.087, 1.881], [11.702, 6.96, 0.457], [2.033, 3.648, 13.488]], "Sb": [[4.597, 13.911, 2.281], [14.051, 11.592, 7.401], [12.505, 1.684, 8.06], [3.495, 7.428, 13.475], [4.939, 3.804, 10.76], [14.52, 10.757, 0.23], [0.982, 4.723, 10.095], [6.937, 7.792, 9.822]], "Te": [[9.805, 8.23, 3.629], [11.936, 13.99, 6.234], [5.955, 0.506, 4.521], [7.651, 13.836, 7.986], [12.744, 10.834, 2.776], [12.741, 9.055, 12.563], [10.759, 5.526, 6.515], [4.743, 4.909, 13.715], [6.816, 5.783, 6.431], [11.348, 0.049, 1.963], [0.548, 2.291, 7.174], [4.137, 7.732, 10.645], [9.453, 11.093, 0.692], [8.435, 9.188, 11.841], [10.512, 4.822, 1.815], [1.223, 11.93, 5.277], [10.98, 11.562, 9.234], [3.491, 13.727, 7.251], [1.594, 9.058, 1.688], [10.93, 5.951, 12.772], [10.526, 2.127, 13.379], [6.809, 1.916, 11.856], [5.48, 2.587, 8.075], [4.486, 9.655, 7.339], [8.723, 13.274, 11.988], [9.097, 2.21, 5.064], [9.419, 1.094, 8.983], [1.482, 12.817, 1.274], [8.491, 12.685, 4.093], [7.877, 5.234, 10.678], [0.147, 14.147, 10.091], [5.416, 11.503, 11.147], [13.419, 6.803, 3.712], [8.38, 9.503, 7.016], [6.346, 13.141, 0.098], [5.54, 9.018, 0.055], [12.433, 9.543, 6.172], [1.939, 1.044, 3.441], [0.985, 4.591, 1.392], [13.095, 2.843, 4.065], [2.352, 6.0, 7.194], [3.59, 1.473, 14.689], [12.887, 4.292, 9.641], [6.947, 5.812, 2.205], [4.057, 7.992, 3.991], [7.402, 2.087, 1.308], [12.671, 12.97, 13.344], [0.549, 9.274, 8.798], [2.407, 2.326, 10.954], [4.545, 11.515, 3.68], [0.567, 5.95, 12.531], [1.482, 10.861, 12.421], [4.254, 3.965, 3.796], [14.445, 1.712, 13.774]]}}, "notes_on_the_results": {"why_null": "Values of youngs_modulus_gpa, bulk_modulus_gpa and shear_modulus_gpa that aren't known to be sound are left out."}, "run_times": ["melt and quench on a learned NEP in LAMMPS, and an anneal on PET-MAD-S 1.6, 6 runs (100 atoms): 906 to 1,133 s each on 4 vCPUs (AMD EPYC).", "r²SCAN+rVV10 relaxation in our DFT code, 5 runs (100 atoms): 73 to 218 s each on 8 vCPUs (AMD EPYC).", "r²SCAN optical spectrum and HSE06 levels in our DFT code, 5 runs (100 atoms): 115 to 226 s each on 16 vCPUs (AMD EPYC)."]}